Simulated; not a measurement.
{"formula": "Na2CuNiF6", "space_group": "P2_1/c", "property": "magnetic ordering temperature, exchange couplings and magnons", "method": {"name": "r²SCAN+U (U = 3 eV on Cu and 2.4 eV on Ni) fit to collinear orders' energies, with a classical Monte Carlo", "program": "The DFT code and UppASD 6.0.2", "known_error": "On oxides and fluorides with a U it was mostly too low, and came within a quarter of the measured ordering temperature for 7 of 9 in our first test but only 1 of 11 in a second, where it gave 0.1 to 2 times the measured one, and it was far too high for a ferromagnetic iodide."}, "notes": ["The couplings are from the energies of collinear orders, with the relaxed crystal held. 15 runs were made, in cells of up to 40 atoms. The k-meshes have 24 to 36 points.", "The Curie–Weiss temperature is much rougher than an ordering temperature, and can have the wrong sign where couplings compete.", "With a U the couplings and magnons may still be too strong. Classical spins order too low, which can hide that in the temperature.", "The remaining notes are on the crystal's structure and ground state.", "In our tests on five chlorides and bromides, the gap in r²SCAN with a U was up to 1.5 eV too narrow. We have tested no fluoride, whose gap may be several eV too narrow.", "r²SCAN+U can choose the wrong magnetic order, or give one to a crystal that really has none.", "Where Cu is beyond divalent, the gap and the moments can be false: r²SCAN with a U gave both to LaCuO₃, whose films are paramagnetic metals (Wang et al., arXiv:2504.07369, 2025)."], "caution": "The crystal's structure or ground state is in some doubt; see the notes after the results.", "structure": {"cell": {"a": 5.244, "b": 5.446, "c": 9.496, "beta": 122.46}, "sites": [["Na", "4e", 0.2246, 0.0583, 0.7453], ["Cu", "2a", 0, 0, 0], ["Ni", "2d", 0.5, 0, 0.5], ["F", "4e", 0.1396, 0.2086, 0.4472], ["F", "4e", 0.2342, 0.6995, 0.4389], ["F", "4e", 0.3736, 0.0408, 0.2653]], "relaxed_in": "r²SCAN+U (U = 3 eV on Cu and 2.4 eV on Ni)", "starting_structure": "a calculated one from the Alexandria database"}, "values": {"neel_temperature_K": null}, "ground_state": {"method": "r²SCAN+U", "program": "dft", "energy_above_hull_meV_per_atom": 7, "magnetic_order": "antiferromagnetic"}, "notes_on_the_results": {"notes": ["Without a U, this fit gave KCuF₃ five times its measured temperature, so with spins on Cu none of the figures below is given as a value.", "They are fitted to E = −Σ J e·e over pairs of unit vectors, so a positive J favours parallel spins. There are 7 couplings, out to 5.4 Å, which take in those of longer bonds. Of the couplings, 3 are too small to tell from none, and taken as none. The fit misses the energies by 0.16 meV per spin, where those energies span 36 meV per spin. The spins are Cu 1.0 and Ni 2.0 μB, by the orders' net moments.", "The chief couplings in meV, each with the first atom's number of such neighbours and how their spins lie: Cu–Ni −9.5 (2 at 3.78 Å, opposed), −8.3 (2 at 3.78 Å, opposed), +0.43 (2 at 4.01 Å, parallel); Cu–Cu −0.44 (2 at 5.45 Å, parallel).", "All of one atom's couplings add up to: Cu +35.6, Ni +36.5 meV. In such a sum each counts as positive where it favours this order. In the model, parallel spins lie 36 meV per spin above this order, with the structure held.", "In the model this order is stable against every small turn, so no spiral, canting or other order lies lower.", "In a classical Monte Carlo (UppASD) it orders at 78 K, against 139 K in mean field. The Curie–Weiss temperature is −108 K for these classical spins.", "Magnons, by UppASD's linear spin-wave theory without anisotropy: their band is 73 meV wide, and long waves travel at 8.2 km/s in the fastest direction and 1.9 in the slowest.", "With the same couplings, quantum spins that all had one S would have mean-field and Curie–Weiss temperatures (S + 1)/S times as large as these classical ones. But the model's moments differ in size, and if the real spins do too, no such factor holds.", "The remaining notes are on the crystal's structure and ground state.", "In rougher runs, whose k-points may differ, another magnetic order lies only 1.2 meV per Cu or Ni atom above the one that is given, and has a gap in r²SCAN+U that is about 0.4 eV narrower."]}, "run_times": {"this_property": ["r²SCAN+U single point, 13 runs (spin-polarised): from 7 s (20 atoms, 36 k-points) to 59 s (40 atoms, 24 k-points) on 16 vCPUs, summing to 7.1 min.", "r²SCAN+U single point, 2 runs (20 atoms, 36 k-points, spin-polarised): 32 s each on 4 vCPUs (Intel Xeon).", "UppASD, classical Heisenberg Monte Carlo temperature scan with the model's ground state and spin waves (4 spins and 14 couplings per cell, supercells of some thousands of spins): 43 s on 16 vCPUs (AMD EPYC).", "Together these used 2.2 vCPU-hours."]}}